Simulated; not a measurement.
{"molecule": "cod", "what": "The cross section and rate for the ionisation of 1,5-cyclooctadiene by electrons, with its polarisability, in the gas", "formula": "C8H12", "smiles": "C1=C\\CC/C=C\\CC/1", "about": "Each species is calculated as one molecule in vacuum, in its lowest form found. Molecules are chosen to fill series, and some have never been made.", "series": ["The ions of unsaturated hydrocarbons, in the gas"], "method": {"structure": "The lowest form found of the neutral, a singlet, from starts that the learned potential OrbMol-v2 proposed. It was relaxed in ωB97X-D3(BJ), in PySCF.", "cross_section": "The binary-encounter-Bethe (BEB) model of Kim and Rudd (Phys. Rev. A 50, 3954), a formula with no fitted constant, on the binding and kinetic energies of Hartree–Fock orbitals from PySCF 2.15.1. Those are in def2-TZVP. The level with the largest share (71%) of the orbital that ωB97X-D3(BJ)'s ion lacks is moved to ωB97M-V's vertical ionisation energy, as is any that lies above that, and the others keep Hartree–Fock's energies, which are often too deep. The rates depend strongly on those levels, so they're rougher than the peak. It's the total over all the ions that a collision gives, but leaves out excitation followed by autoionisation. Orbitals of like energies are listed together.", "on_G₀W₀'s_levels": "The same sum, on ωB97X-D3(BJ)'s orbitals in that basis, with their binding energies from PySCF's G₀W₀ (density-fitted, by analytic continuation), and with no level moved. Each estimates a band of the photoelectron spectrum, without spin–orbit coupling, though beyond about 20 eV a real band often breaks up into satellites. Levels that DFT puts deeper than 40 eV only keep DFT's energies, and are marked so. A level's make-up is Löwdin's, in the free atoms' orbitals.", "dipole_and_polarisability": "ωB97M-V without its VV10 term, in PySCF, with all electrons in x2c-TZVPPall and diffuse functions. The polarisability is the electronic part alone, from the dipole in small static fields."}, "checks_against_measurements": ["On 13 measured peak cross sections of main-group molecules (etchants, CO2 and halides of Si, Ga, Ge and Sn), BEB on Hartree–Fock's levels is off by a mean of 1.54 Å² (20.6%), and it misses the limits that were set beforehand (20% in values, 50% in their differences, and 85% of those with the right sign). Its mean signed error is -9.8%, and its largest is 3.71 Å². Its differences between related molecules are 38% off, and 10 of the 11 that are clearly not zero have the right sign. On those 13, BEB on G₀W₀'s levels is off by 22.7%, and misses the limits too. On 7 more (alcohols, oxides of nitrogen and C2H2), which are too few to judge, the two are off by 12.5% and 20.6%, or 16.1% and 19.5% with a rough value for SiMe4.", "The rates, and the cross sections away from the peak, aren't checked.", "On 240 measured photoelectron bands up to 20 eV, of 50 small closed-shell molecules with no metal (matched in order), G₀W₀ is off by a mean of 0.24 eV (1.6%) and at most 1.0 eV, which passes the limit of 3% that was set beforehand. On 58 measured first bands of closed shells, many with heavy atoms, G₀W₀ is off by a mean of 0.15 eV (1.3%) and at most 0.5 eV, which passes the limit of 3% that was set beforehand. Radicals' aren't checked.", "On 16 measured polarisabilities (of hydrides, halides, three metallocenes and OsO4), ωB97M-V is off by a mean of 0.31 Å³ (3.6%), which passes the limit of 6% that was set beforehand, as do its trends. Its mean signed error is -2.2%, and its largest is 0.93 Å³. Its differences between related molecules are 11% off, and 23 of the 23 that are clearly not zero have the right sign."], "vertical_ionisation_energy_eV": {"ωB97M-V": 8.93, "PBE0-D3(BJ)": 8.61, "r²SCAN-D4": 8.43, "B2GP-PLYP-D3(BJ)": 9.01, "CCSD(T)": 9.19}, "Hartree–Fock_orbitals_[binding_eV,kinetic_eV,electrons]": [[9.2, 29.9, 2, "moved to the ionisation energy"], [9.4, 29.2, 2], [12.1, 34.1, 2], [12.4, 34.6, 2], [12.9, 35.7, 2], [13.7, 32.6, 2], [14.0, 30.7, 4], [15.2, 35.1, 2], [15.6, 28.0, 2], [16.3, 28.7, 4], [16.8, 28.4, 2], [17.7, 26.7, 2], [19.1, 28.0, 2], [19.9, 35.4, 2], [22.1, 37.2, 2], [24.7, 37.0, 2], [25.5, 39.6, 2], [28.4, 38.6, 4], [30.2, 36.2, 2], [305.4, 435.9, 16]], "BEB_cross_section_Å²": {"10 eV": 0.294, "12 eV": 0.996, "15 eV": 2.68, "20 eV": 6.6, "30 eV": 12.7, "50 eV": 17.9, "70 eV": 19.0, "100 eV": 18.5, "200 eV": 14.6, "500 eV": 8.55, "1000 eV": 5.17}, "its_peak": {"eV": 74, "Å²": 19.0}, "BEB_rate_coefficient_for_Maxwellian_electrons_m³_per_s": {"kT = 2 eV": {"value": 5.4e-16, "with_the_methods'_highest_and_lowest_ionisation_energies": [5e-16, 6.4e-16]}, "kT = 3 eV": {"value": 4e-15, "with_the_methods'_highest_and_lowest_ionisation_energies": [3.8e-15, 4.4e-15]}, "kT = 5 eV": {"value": 2.5e-14, "with_the_methods'_highest_and_lowest_ionisation_energies": [2.4e-14, 2.6e-14]}, "kT = 10 eV": {"value": 1.3e-13, "with_the_methods'_highest_and_lowest_ionisation_energies": [1.3e-13, 1.3e-13]}}, "on_G₀W₀'s_levels": {"G₀W₀_levels_[binding_eV,kinetic_eV,electrons,make-up]": [[9.2, 31.6, 4, "89% C 2p"], [11.3, 34.7, 2, "62% C 2p, 37% H 1s"], [11.5, 35.4, 2, "68% C 2p, 30% H 1s"], [11.9, 36.7, 2, "74% C 2p, 24% H 1s"], [12.7, 33.7, 2, "70% C 2p, 28% H 1s"], [13.1, 31.1, 4, "65% C 2p, 32% H 1s"], [13.9, 36.0, 2, "88% C 2p"], [14.4, 28.8, 2, "72% C 2p, 24% H 1s"], [15.0, 29.5, 4, "68% C 2p, 26% H 1s"], [15.4, 28.9, 2, "72% C 2p, 23% H 1s"], [16.3, 27.3, 2, "62% C 2p, 28% H 1s"], [17.4, 27.4, 2, "57% C 2p, 28% H 1s"], [17.9, 36.1, 2, "51% C 2p, 25% C 2s"], [19.6, 38.1, 2, "42% C 2p, 31% C 2s"], [21.7, 38.0, 2, "44% C 2s, 34% C 2p"], [22.2, 40.4, 2, "46% C 2s, 35% C 2p"], [24.4, 39.4, 4, "64% C 2s"], [25.9, 36.6, 2, "72% C 2s"], [279.4, 435.5, 16, "99% C 1s", "DFT's"]], "BEB_cross_section_Å²": {"10 eV": 0.251, "12 eV": 1.03, "15 eV": 3.23, "20 eV": 7.95, "30 eV": 14.8, "50 eV": 20.3, "70 eV": 21.3, "100 eV": 20.6, "200 eV": 16.1, "500 eV": 9.37, "1000 eV": 5.65}, "its_peak": {"eV": 72, "Å²": 21.3}, "BEB_rate_coefficient_for_Maxwellian_electrons_m³_per_s": {"kT = 2 eV": 5.9e-16, "kT = 3 eV": 4.6e-15, "kT = 5 eV": 2.9e-14, "kT = 10 eV": 1.5e-13}, "agreement": "Its first level, at 9.16 eV, is 3% above ωB97M-V's vertical ionisation energy. Its peak is 12% above that on Hartree–Fock's levels, and its rate at kT = 3 eV is 15% above theirs."}, "in_ωB97M-V": {"dipole_moment_D": 0.26, "mean_polarisability_Å³": 14.1}, "atoms_in_ωB97X-D3(BJ)_Å": "C 0.000 0.000 0.000; C -1.312 -0.064 -0.259; C -2.052 -1.016 -1.172; C -2.377 -2.365 -0.511; C -1.222 -3.205 -0.025; C 0.083 -3.132 -0.314; C 0.801 -2.159 -1.221; C 1.143 -0.826 -0.536; H 0.315 0.776 0.710; H -1.947 0.649 0.281; H -3.007 -0.547 -1.459; H -1.509 -1.172 -2.112; H -2.983 -2.973 -1.210; H -3.038 -2.180 0.354; H -1.520 -3.999 0.671; H 0.732 -3.857 0.195; H 0.234 -1.980 -2.144; H 1.748 -2.620 -1.543; H 1.825 -1.032 0.307; H 1.730 -0.201 -1.235", "run_times": ["ωB97X-D3(BJ) relaxations of a neutral species, with its vibrations, and its single points in four functionals and with spin–orbit coupling, and its ions at that structure, its Hartree–Fock orbitals and its dipole in small fields, in PySCF (20 atoms): 596 s on 8 vCPUs (AMD EPYC).", "ωB97X-D3(BJ) single points of a neutral and its cation, with the neutral's Hartree–Fock orbitals and G0W0 levels, in PySCF (20 atoms): 106 s on 8 vCPUs (AMD EPYC)."]}